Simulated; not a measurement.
{"formula": "Ag3CoPd3O8", "space_group": "C2/m", "property": "plasma frequency and Fermi velocity", "method": {"name": "r²SCAN+U (U = 2.3 eV on Co)", "program": "The DFT code and BoltzTraP2 26.3.1", "known_error": "In our tests on 28 metals, its plasma frequencies missed the measured ones by 13% in the median and were mostly too high, most of all in the magnets Fe and FeSn, at 1.7 and 2.6 times the measured."}, "notes": ["BoltzTraP2 interpolated the bands from 336 irreducible k-points. The sums over the Fermi surface are at 300 K, without spin–orbit coupling. The plasma frequency is Drude's, unscreened. All electrons are taken to have one mean free path λ, which isn't calculated. Correlations that make electrons heavier are left out.", "These figures depend on the U, and this method can leave a real Mott insulator metallic.", "These are the figures of the magnetic order that is given, and can change much with that order.", "The remaining notes are on the crystal's structure and ground state.", "r²SCAN+U can choose the wrong magnetic order, or give one to a crystal that really has none."], "caution": "The crystal's structure or ground state is in some doubt; see the notes after the results.", "values": {"plasma_frequency_eV": 2.31, "rms_fermi_velocity_1e5_m_per_s": 3.51, "resistivity_times_mean_free_path_1e-16_ohm_m2": 34.1, "lowest_plasma_frequency_eV": 1.59, "highest_plasma_frequency_eV": 2.95, "resistivity_times_mean_free_path_along_best_axis_1e-16_ohm_m2": 22.3, "resistivity_times_mean_free_path_along_worst_axis_1e-16_ohm_m2": 61.4, "spin_polarisation_of_current_percent": -4}, "structure": {"cell": {"a": 10.578, "b": 6.053, "c": 6.413, "beta": 116.08}, "sites": [["Ag", "2a", 0, 0, 0], ["Ag", "4e", 0.25, 0.25, 0], ["Co", "2c", 0, 0, 0.5], ["Pd", "2d", 0, 0.5, 0.5], ["Pd", "4f", 0.25, 0.25, 0.5], ["O", "4i", 0.1976, 0, 0.7084], ["O", "4i", 0.2878, 0, 0.3236], ["O", "8j", 0.0356, 0.2299, 0.3274]], "relaxed_in": "r²SCAN+U (U = 2.3 eV on Co)", "starting_structure": "a calculated one from the Alexandria database"}, "ground_state": {"method": "r²SCAN+U", "program": "dft", "energy_above_hull_meV_per_atom": 123, "magnetic_order": "ferromagnetic"}, "notes_on_the_results": {"notes": ["The plasma frequency is 2.95 eV along b, 2.17 at 13° from [10−1] and 1.59 at 18° from [101], with a root mean square of 2.31.", "The resistivity times λ is 22.3 × 10⁻¹⁶ Ω m² along b, 37.2 at 11° from [10−1] and 61.4 at 19° from [101], with a harmonic mean of 34.1.", "The mean plasma frequency is 1.60 eV for the majority spin and 1.66 eV for the minority spin, which add in squares. In these sums the two spins have 0.11 and 0.09 states per eV and atom, with root-mean-square velocities of 3.28 and 3.78 × 10⁵ m/s. With one relaxation time, the current's spin polarisation is 4%, in favour of the minority spin.", "The remaining notes are on the crystal's structure and ground state.", "The crystal comes out as a metal with its U, which suits insulators: a U favours moments, and an order of charges or orbitals that would open a gap can be missed."]}, "run_times": {"this_property": ["r²SCAN+U single point with band energies, 3 runs (15 atoms, 448 k-points, spin-polarised): from 42 s (bands at 336 k-points) to 1.8 min (bands at 320 k-points) on 16 vCPUs (Intel Xeon), summing to 3.2 min.", "BoltzTraP2, band interpolation and Boltzmann transport, 2 runs (15 atoms, 7 bands): 4 s (114 irreducible k-points) and 4 s (336 irreducible k-points) on 4 vCPUs (AMD EPYC).", "Together these used 52 vCPU-minutes."]}}